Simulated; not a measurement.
{"material": "amorphous Al₂Ca₂O₅ on Si", "family": "amorphous insulators on silicon, germanium and other cubic channels", "design": {"channel": "Si", "host": "Al", "guest": "Ca", "share": 0.5, "nitrogen": 0}, "what": "band alignment of amorphous Al₂Ca₂O₅ and Si(001), as the mean of 10 stacks", "method": "A stack is periodic, with two abrupt interfaces on Si(001), and has no native oxide, interlayer or hydrogen. No fixed charge is added. The insulator has just enough extra anions to take the electrons of the faces' cut bonds. The insulator was melted and quenched between the faces by the learned potential PET-MAD, with every mass set to 25 u, under restraints that keep the channel whole, its back bonds free of anions, the anions apart and the film unpolarised. Then r²SCAN relaxed it for up to about eight steps at one k-point, with the channel's inner planes held, and lined up the two sides by the potentials at their atoms. The insulator's edges are medians over 6 cells of the glass alone, which PET-MAD quenched and r²SCAN relaxed. They are from PBE0 with 1/ε∞ of exact exchange, in one snapshot of PET-MAD's zero-point and 300 K vibrations. The channel's edges are HSE06's at r²SCAN's lattice, with the valence edge raised as spin–orbit coupling raises r²SCAN's. The code is our DFT code, but for the channel's lattice and spin–orbit shift and the glass's ε∞, which are VASP's. VASP is version 6.6.1, in our patched build r9 for the channel, and our patched build r10 for the permittivity. Stacks and cells of the glass are tested by their structures, with limits of our own, and those that fail are left out of the means. A stack fails if no chain of bonds leads through its insulator, if it holds a molecule of N₂, or if it partly crystallised. A cell of the glass fails for either of the last two reasons, and also counts as partly crystallised if neighbouring cations' bond-order vectors q₆ overlap by over 0.5 on average. One with a bond between two anions is also run in r²SCAN on 2×2×2 k-points, and fails unless it has a gap of at least 0.5 eV there. Any that fail several tests are counted under only one. The method's own check against measurements was made without these tests. PET-MAD gives forces in two ways, as the gradient of its energy and by a quicker direct prediction, which needn't agree with it. The glass alone was quenched with the gradient. The stacks, and the glasses in the method's own check against measurements, were quenched with the direct forces. On average, the middles of the stacks' films are 89% as dense as the glass. The optical permittivity is from r²SCAN in VASP.", "check_against_measurements": {"summary": "This method failed its check, against internal photoemission from one group on 12 channels and photoemission from seven groups on silicon. Between channels, a change in the insulator's conduction edge over the channel's valence edge was 0.68 eV off (root mean square), where 0.5 was allowed and predicting no change gives 0.70. A change of insulator was 0.69 eV off for electrons, against 0.64, and 0.87 for holes, against 0.92. Without silica, both were about twice as far off as predicting no change. Against internal photoemission, the conduction edges of insulators other than silica lay 0.5 eV too low on silicon, on average, and 0.5 eV too high on germanium. Barriers for holes were 0.7 eV too high on average, and Al₂O₃'s and HfO₂'s on silicon 0.9 to 2.3 eV too high. Nine of the alloy channels weren't compared, SiGe among them. The channel's gap, which the barrier for electrons subtracts, is unchecked, as are the density, the permittivity and the bonds.", "properties": {}}, "caveats": ["The potential feels no long-range field, and it sets where the ions near the interface end up, and so the interface's dipole. Melting eight pairs again in r²SCAN moved their mean barriers by up to 0.7 eV, and the standard errors leave that out.", "A stack has a gap if r²SCAN gives it over 0.3 eV at its one k-point. The others are averaged in, and the mean is unsound if they are the majority.", "By our own rule, a cell is partly crystallised if its cations' strongest Bragg peak is over half a perfect crystal's. Glassy ones have 0.15 to 0.4 of it, and some lie between.", "The hybrid's gaps of these glasses can miss those of real films by about 2 eV either way. Silica's is 9.9 eV against a measured 8.9 (Afanas'ev and Stesmans, 2000)."], "against_photoemission": "This very pair wasn't compared. In the check's Al₂O₃ on Si, the insulator's conduction edge over the channel's valence edge is 1.37 eV below the median of 4 series of measurements (whose values span 0.6 eV), and the barrier for holes is 1.87 eV above the median of 6 series of measurements (whose values span 1.0 eV). In the check's Al₂Hf₂O₇ on Si, the insulator's conduction edge over the channel's valence edge is 0.76 eV below one group's measured value, and the barrier for holes is 1.77 eV above one group's measured value. In the check's AlLaO₃ on Si, the insulator's conduction edge over the channel's valence edge is within 0.1 eV of one group's measured value, and the barrier for holes is 0.36 eV above what follows from that group's gap of the insulator. This design may miss by another amount.", "percent_of_stacks_with_a_gap": 100.0, "channel_gap_ev": 1.117, "values": {"electron_barrier_ev": 1.72, "hole_barrier_ev": 3.489, "insulator_gap_ev": 6.326, "density_g_cm3": 2.852, "optical_permittivity": 2.837}, "standard_errors_of_sampling": {"electron_barrier_ev": 0.137, "hole_barrier_ev": 0.135, "insulator_gap_ev": 0.092, "density_g_cm3": 0.026, "optical_permittivity": 0.016}, "standard_deviation_between_stacks_ev": 0.381, "with_the_glass_edges_from": {"r2scan": {"electron_barrier_ev": 0.954, "hole_barrier_ev": 1.858}, "hse06": {"electron_barrier_ev": 1.199, "hole_barrier_ev": 2.607}, "dielectric_dependent_pbe0_at_rest": {"electron_barrier_ev": 1.836, "hole_barrier_ev": 3.668}}, "tests_of_the_structures": {"stacks": {"calculated": 10, "passed": 10}, "cells_of_the_glass": {"calculated": 6, "passed": 6}}, "definitions": "The barrier for holes is the channel's valence edge less the insulator's, and that for electrons is the insulator's conduction edge less the channel's. By our own rule, the glass's valence edge passes over one filled level for every 20 anions, which in oxides usually puts it 0.2 to 0.7 eV under the highest, and with nitrogen can put it further. Its conduction edge passes over up to as many empty levels that are spread over fewer than ten atoms.", "run_times": ["r²SCAN and HSE06 on the channel's crystal in our DFT code (8 atoms): 26 s on 16 vCPUs (Intel Xeon).", "melt and quench of the insulator on the channel with PET-MAD, 10 runs (230 atoms): 615 to 1,868 s each on 16 vCPUs (AMD EPYC, Intel Xeon).", "r²SCAN relaxation of the stack in our DFT code, 10 runs (230 atoms): 117 to 334 s each on 16 vCPUs (AMD EPYC, Intel Xeon).", "melt, quench and vibrations of the glass with PET-MAD, on its energy's gradient, 6 runs (117 atoms): 3,481 to 6,362 s each on 4 vCPUs (AMD EPYC).", "r²SCAN relaxation of the glass in our DFT code, 6 runs (117 atoms): 161 to 256 s each on 16 vCPUs (AMD EPYC, Intel Xeon).", "levels of the glass in our DFT code, once with HSE06 and twice with dielectric-dependent PBE0, 6 runs (117 atoms): 196 to 390 s each on 16 vCPUs (AMD EPYC, Intel Xeon)."]}